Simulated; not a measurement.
{"formula": "KThReN4", "space_group": "P2_1/m", "property": "orbital make-up of the electronic states", "method": {"name": "r²SCAN, with Löwdin's projections of the states", "program": "our DFT code", "known_error": "In our tests on 61 crystals, our DFT code and VASP agreed within 0.05 eV on a centre and 1 point on a share nine times in ten, but another choice of orbitals often changes a share by 10 to 60% of itself, and typically moves a centre by 0.1 eV, or by 0.3 for an early metal's d and 0.7 for a metal's p."}, "notes": ["Our DFT code projects the states on free atoms' orbitals, made orthogonal by Löwdin's method, and our own script averages over energy, so counts and shares are approximate.", "A shell's centre is the mean energy of the middle 80% of its filled states, over all its element's atoms, and its marks are the means around their 10% and 90% points. Its count includes its share of the bonds, so a formally empty shell has one too.", "What a shell has below the lowest energy that is counted, as in the 2s bands of N, O and F, is left out, so its count can be short.", "Energies are from the valence-band top, and states are counted down to −12 eV, or −17 for K 3p. A shell may have gaps between its marks, so its centre is a mean and needn't be a level. Weight in a distant band can pull a mark far out, and the centre too.", "The shares of the highest filled and the lowest empty state are means over any states that are degenerate with them. Those within 0.3 eV can differ, since a flatter band nearby can outweigh that state.", "In reality the 5f states of Th are much changed by spin–orbit coupling and by correlation, which are left out, so their figures are only a rough guide.", "The rest of the states lies in shells that aren't named, such as most elements' outer s, or in no orbital, as between the atoms. Most metals' empty p shells aren't projected on, so their neighbours' counts and shares take in part of that weight.", "The d shell of Th is wide enough to take in part of the neighbours' states, so its weight in the filled states can be too high.", "The f shell of Th is empty in the free atom, so its count is mixed in from other states, and its weight in the filled states depends much on the projection.", "r²SCAN puts the empty f levels of Th too low, so their share of the lowest empty states can be too high.", "These states are calculated without spin–orbit coupling, which would split Re 5d, Th 5f and Th 6d.", "The remaining notes are on the crystal's structure and ground state.", "The gap in r²SCAN is typically 20 to 30% too narrow, by our tests."], "values": {"filled_shells": {"K 3p": {"electrons_per_atom": 6.0, "centre_eV": -12.71, "lower_mark_eV": -13.1, "upper_mark_eV": -12.4}, "Th 6d": {"electrons_per_atom": 1.6, "centre_eV": -2.58, "lower_mark_eV": -4.3, "upper_mark_eV": -0.9}, "Th 5f": {"electrons_per_atom": 0.6, "centre_eV": -1.33, "lower_mark_eV": -3.5, "upper_mark_eV": -0.2}, "Re 5d": {"electrons_per_atom": 4.2, "centre_eV": -3.89, "lower_mark_eV": -4.7, "upper_mark_eV": -3.0}, "N 2p": {"electrons_per_atom": 4.0, "centre_eV": -1.98, "lower_mark_eV": -4.1, "upper_mark_eV": -0.3}}, "shares_within_0.3_eV_of_the_valence_band_top_percent": {"N 2p": 89, "Th 5f": 5, "Th 6d": 2, "Re 5d": 1, "the rest": 4}, "shares_within_0.3_eV_of_the_conduction_band_bottom_percent": {"Re 5d": 34, "N 2p": 24, "Th 5f": 20, "Th 6d": 12, "the rest": 10}, "shares_of_the_highest_filled_state_percent": {"N 2p": 93, "Th 5f": 4, "the rest": 3}, "shares_of_the_lowest_empty_state_percent": {"Re 5d": 31, "Th 6d": 23, "Th 5f": 19, "N 2p": 19, "the rest": 8}}, "structure": {"cell": {"a": 6.275, "b": 5.906, "c": 7.883, "beta": 96.3}, "sites": [["K", "2e", 0.1484, 0.25, 0.3877], ["Th", "2e", 0.2936, 0.25, 0.9334], ["Re", "2e", 0.7852, 0.25, 0.8512], ["N", "2e", 0.9382, 0.25, 0.0548], ["N", "2e", 0.9931, 0.25, 0.7098], ["N", "4f", 0.4017, 0.512, 0.1592]], "relaxed_in": "r²SCAN", "starting_structure": "a calculated one from the Alexandria database"}, "ground_state": {"method": "r²SCAN", "program": "our DFT code", "energy_above_hull_meV_per_atom": 19, "magnetic_order": "none"}, "notes_on_the_results": {"notes": ["The highest energy at which K 3p holds most of the states is −12.49 eV, with no empty range between that and the next filled states."]}, "run_times": {"this_property": ["Our DFT code, r²SCAN single point with density of states (14 atoms, 80 k-points, 630-point k-mesh for the density of states): 40 s on 16 vCPUs (Intel Xeon)."]}}